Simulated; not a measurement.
{"formula": "La12Co6Au", "space_group": "Im-3", "property": "Bader charges", "method": {"name": "r²SCAN, with Bader's analysis of the density", "program": "our DFT code", "known_error": "In our tests on over 100 crystals, our DFT code's and VASP's mean charges of an element differed by 0.01 e in the median, and by about 0.3 e at most, in perchlorates, where our DFT code's match a calculation with all the electrons."}, "notes": ["A Bader charge is not an oxidation state: in a salt it's usually smaller, and in an alloy it also counts how the atoms share the space.", "Our own script averages the atoms' charges, and gives any maximum of the density on a bond between two like atoms of a non-metal or metalloid to those atoms.", "Electrons between the atoms, as in an electride, count as an atom's unless the density has a maximum there.", "The values leave out spin–orbit coupling.", "The remaining notes are on the crystal's structure and ground state.", "r²SCAN puts the magnetic metals Cr, Fe and Co too low in energy beside many of their compounds, so one that has been made can seem unstable, most of all where that element is among its competing phases.", "r²SCAN can give a metal moments that are too large, or that the real one lacks, and can choose the wrong order."], "caution": "The crystal's structure or ground state is in some doubt; see the notes after the results.", "values": {"mean_charges_e": {"La": 0.85, "Co": -1.31, "Au": -1.81}, "mean_basin_volumes_Å3": {"La": 27.9, "Co": 22.0, "Au": 42.2}, "electrons_outside_the_atoms_per_formula_unit": 0.57}, "structure": {"cell": {"a": 10.1}, "sites": [["La", "24g", 0, 0.1913, 0.3077], ["Co", "12e", 0.1128, 0, 0.5], ["Au", "2a", 0, 0, 0]], "relaxed_in": "r²SCAN", "starting_structure": "a calculated one from the Alexandria database"}, "ground_state": {"method": "r²SCAN", "program": "our DFT code", "energy_above_hull_meV_per_atom": 80, "magnetic_order": "ferrimagnetic", "kind_of_order_is_decided_in_this_method": false}, "notes_on_the_results": {"notes": ["The density has maxima away from the nuclei, whose 0.57 electrons per formula unit belong to no atom.", "The remaining notes are on the crystal's structure and ground state.", "The magnetic order is undecided, since the lowest states are too close to rank with confidence.", "A non-collinear magnetic order, of which none was calculated, is likely to be lower."]}, "run_times": {"this_property": ["Our DFT code, r²SCAN single point with Bader charges (19 atoms, 6×6×6 k-mesh, spin-polarised): 2.0 min on 16 vCPUs (AMD EPYC)."]}}